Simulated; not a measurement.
{"formula": "Ba2Au3AlSn4", "space_group": "P-4m2", "property": "optical response and colour of a metal", "method": {"name": "r²SCAN", "program": "dft", "known_error": "In our tests on 21 metals, its reflectance near 633 nm missed the measured one by 4 percentage points in the median, but by 19 to 28 in copper, TiN and AuAl₂, and in an earlier test by 38 in VN."}, "notes": ["The spectrum is that of independent particles, without local fields or spin–orbit coupling. The free electrons' damping isn't calculated, but taken as 0.1 eV. The transitions between bands are smeared by 0.1 eV, and their lifetimes, which would smooth peaks and dips, are left out.", "A reflectance is a flat surface's at normal incidence, and the colour is that of its mirror reflection in daylight. They and ε are means over polarisations. The film is free-standing and has that mean ε, and the sunlight is AM1.5G. The sphere is far smaller than the wavelength, and a value for a range is a mean over photon energy.", "r²SCAN puts the filled d bands of Au too high, so any transitions from them begin too low, in a true metal by some tenths of an eV.", "The lowest plasmon is taken as the first energy at which ε₁ rises through zero with an ε₂ under 2, or under 5 if that zero is sharp. The strongest peak of energy loss can lie far higher. Over 8 eV ε₁ often grazes zero, so the plasmon can be many eV wide, and another zero could have counted. Its energy hasn't been tested against measurement."], "values": {"unscreened_plasma_energy_of_free_electrons_eV": 4.21, "least_unscreened_plasma_energy_over_polarisations_eV": 2.59, "polarisation_of_plasmon_and_onset": "across c", "lowest_plasmon_eV": 11.5, "interband_onset_eV": null, "reflectance_percent": {"450 nm": 52, "550 nm": 54, "633 nm": 53, "650 nm": 53}, "permittivity_at_633_nm": {"ε1": 1.7, "ε2": 20}, "interband_ε2": {"0.5 eV": 55, "0.75 eV": 29, "1 eV": 19, "1.25 eV": 11, "1.5 eV": 15, "2 eV": 20, "3 eV": 14, "5 eV": 6.1}, "colour_CIELAB": {"L*": 78, "a*": 0, "b*": 1, "C*": 2}, "sunlight_absorbed_by_an_opaque_piece_percent": 42, "daylight_through_a_10_nm_film_percent": 24, "width_of_hyperbolic_range_eV": 0.0, "absorption_of_a_small_sphere_in_water_um2_per_um3": {"400 to 700 nm": 15, "700 to 1350 nm": 7.3}, "mean_interband_ε2_from_800_to_2500_nm": 22}, "structure": {"cell": {"a": 4.743, "c": 11.652}, "sites": [["Ba", "2g", 0, 0.5, 0.2474], ["Au", "1a", 0, 0, 0], ["Au", "2g", 0, 0.5, 0.6328], ["Al", "1b", 0.5, 0.5, 0], ["Sn", "1c", 0.5, 0.5, 0.5], ["Sn", "1d", 0, 0, 0.5], ["Sn", "2g", 0, 0.5, 0.8688]], "relaxed_in": "r²SCAN", "starting_structure": "a calculated one from the Alexandria database"}, "ground_state": {"method": "r²SCAN", "program": "dft", "energy_above_hull_meV_per_atom": 42, "magnetic_order": "none"}, "notes_on_the_results": {"notes": ["The free electrons' plasma energy is 4.21 eV (4.8 across c and 2.6 along c). The plasmon is given for light polarised across c, where the crystal conducts best. That polarisation's ε₁ first rises through zero at 1.65 eV, but with an ε₂ of 17 that is too damped to count as a plasmon. The lowest zero that is sharp, or has little loss, is the plasmon at 11.50 eV.", "Up to 8 eV, the mean ε₂ of the transitions between bands has a local peak of 20 at 2.0 eV. For light polarised across c, the ε₂ of the transitions between bands is already over 1 at 0.3 eV, the lowest energy that is looked at, so no onset is given. A clear window, in which it stays under 1 just above the plasmon, is looked for only where the plasmon lies under 5 eV.", "At 633 nm, by axis, ε is −0.57 + 19i across c and 6.2 + 23i along c.", "Between 0.5 and 5 eV, a small sphere of it in water absorbs with its most prominent peak at 1.33 eV, where its cross-section for each volume is 9.8 μm² per μm³ and ε is −6.0 + 13i for the polarisation that absorbs most. By 5 eV that cross-section has risen further, to 87. The sphere's plasmon needs ε₁ near −3.5 and a small ε₂.", "From 1.87 eV to 2.76 eV, ε₁ is negative for one polarisation and positive for another, and that is the widest of several such stretches. But to count as hyperbolic it has to be larger in size than ε₂ in both, and no such range is 0.05 eV wide. Within that stretch it comes nearest at 2.12 eV, where ε is −2.4 + 19i across c and 2.7 + 21i along c."]}, "run_times": {"this_property": ["r²SCAN single point with independent-particle optics (10 atoms, 256 k-points, 128-point k-mesh for the optics, 152 bands, k·p interpolation between the k-points): 2.0 min on 4 vCPUs (AMD EPYC)."]}}